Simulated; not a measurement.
{"molecule": "Ni(acac)2", "what": "The cross section and rate for the ionisation of bis(acetylacetonato)nickel by electrons, with its polarisability, in the gas", "formula": "C10H14NiO4", "ligands": {"acac": "acetylacetonato"}, "about": "Each species is calculated as one molecule in vacuum, in its lowest form found. Molecules are chosen to fill series, and some have never been made.", "series": ["The ions of M(acac)2, in the gas", "The ions of Ni(acac)X, in the gas", "The ions of NiX2, in the gas", "The ions of NiH₂₋ₙ(acac)ₙ, in the gas", "The ions of NiF₂₋ₙ(acac)ₙ, in the gas", "The ions of Ni(OH)₂₋ₙ(acac)ₙ, in the gas"], "method": {"structure": "The lowest form found of the neutral, a singlet, from starts that the learned potential OrbMol-v2 proposed. It was relaxed in ωB97X-D3(BJ), in PySCF.", "cross_section": "The binary-encounter-Bethe (BEB) model of Kim and Rudd (Phys. Rev. A 50, 3954), a formula with no fitted constant, on the binding and kinetic energies of Hartree–Fock orbitals from PySCF 2.15.1. Those are in def2-TZVP. The level with the largest share (62%) of the orbital that ωB97X-D3(BJ)'s ion lacks is moved to ωB97M-V's vertical ionisation energy, as is any that lies above that, and the others keep Hartree–Fock's energies, which are often too deep. The rates depend strongly on those levels, so they're rougher than the peak. It's the total over all the ions that a collision gives, but leaves out excitation followed by autoionisation. Orbitals of like energies are listed together. Atoms beyond Ne have that basis uncontracted, and SBKJC core potentials, after Huo and Kim (Chem. Phys. Lett. 319, 576). Ionisation from those cores is left out.", "on_G₀W₀'s_levels": "The same sum, on ωB97X-D3(BJ)'s orbitals in that basis, with their binding energies from PySCF's G₀W₀ (density-fitted, by analytic continuation), and with no level moved. Each estimates a band of the photoelectron spectrum, without spin–orbit coupling, though beyond about 20 eV a real band often breaks up into satellites. Levels that DFT puts deeper than 40 eV only keep DFT's energies, and are marked so. A level's make-up is Löwdin's, in the free atoms' orbitals. Each spin has levels of its own, which only roughly stand for the ion's multiplets.", "dipole_and_polarisability": "ωB97M-V without its VV10 term, in PySCF, with all electrons in x2c-TZVPPall and diffuse functions. The polarisability is the electronic part alone, from the dipole in small static fields."}, "checks_against_measurements": ["On 1 measured peak cross section of a transition metal's compound, BEB on Hartree–Fock's levels is off by 0.30 Å² (2.0%), but that is too few to judge. BEB on G₀W₀'s levels is off by 9.7%.", "The rates, and the cross sections away from the peak, aren't checked.", "On 23 measured first photoelectron bands of transition metals' compounds (mostly closed shells), G₀W₀ is off by a mean of 0.25 eV (2.6%) and at most 0.7 eV, which passes the limit of 5% that was set beforehand. Their deeper levels aren't checked.", "On 16 measured polarisabilities (of hydrides, halides, three metallocenes and OsO4), ωB97M-V is off by a mean of 0.31 Å³ (3.6%), which passes the limit of 6% that was set beforehand, as do its trends. It had no case like this one, so this counts as unchecked."], "doubts": ["Some of these results are doubtful; see the notes after them."], "vertical_ionisation_energy_eV": {"ωB97M-V": 8.03, "PBE0-D3(BJ)": 7.62, "r²SCAN-D4": 7.04, "B2GP-PLYP-D3(BJ)": 7.72}, "Hartree–Fock_orbitals_[binding_eV,kinetic_eV,electrons]": [[8.8, 43.0, 2, "moved to the ionisation energy"], [9.1, 36.0, 2], [11.1, 77.8, 2], [11.4, 59.8, 2], [12.6, 57.8, 2], [12.8, 72.4, 2], [13.1, 86.4, 2], [13.4, 49.9, 2], [13.6, 71.8, 2], [14.2, 38.2, 2], [14.4, 64.7, 2], [14.6, 33.6, 2], [14.8, 47.4, 2], [15.1, 57.6, 2], [15.2, 29.9, 2], [15.2, 47.0, 2], [15.6, 89.2, 2], [15.8, 66.2, 2], [15.9, 29.7, 2], [15.9, 101.5, 2], [16.2, 113.1, 2], [16.3, 44.1, 2], [16.6, 31.8, 2], [16.7, 157.0, 2], [16.8, 140.2, 2], [17.2, 143.4, 2], [17.9, 36.9, 2], [18.4, 77.3, 2], [18.6, 48.8, 2], [19.0, 103.2, 2], [19.3, 53.8, 2], [20.9, 64.0, 2], [21.7, 49.9, 4], [25.9, 37.7, 4], [27.4, 40.2, 4], [28.7, 44.9, 4], [37.2, 70.2, 8], [85.8, 125.8, 2], [87.9, 126.1, 2], [90.3, 127.4, 2], [134.0, 66.6, 2], [306.4, 435.9, 20], [558.7, 794.4, 8]], "BEB_cross_section_Å²": {"10 eV": 0.498, "12 eV": 1.25, "15 eV": 2.98, "20 eV": 8.16, "30 eV": 17.0, "50 eV": 25.7, "70 eV": 28.5, "100 eV": 29.0, "200 eV": 24.6, "500 eV": 15.3, "1000 eV": 9.55}, "its_peak": {"eV": 89, "Å²": 29.1}, "BEB_rate_coefficient_for_Maxwellian_electrons_m³_per_s": {"kT = 2 eV": {"value": 7.1e-16, "with_the_methods'_highest_and_lowest_ionisation_energies": [7.1e-16, 1.1e-15]}, "kT = 3 eV": {"value": 5e-15, "with_the_methods'_highest_and_lowest_ionisation_energies": [5e-15, 6.3e-15]}, "kT = 5 eV": {"value": 3.1e-14, "with_the_methods'_highest_and_lowest_ionisation_energies": [3.1e-14, 3.5e-14]}, "kT = 10 eV": {"value": 1.7e-13, "with_the_methods'_highest_and_lowest_ionisation_energies": [1.7e-13, 1.8e-13]}}, "on_G₀W₀'s_levels": {"G₀W₀_levels_[binding_eV,kinetic_eV,electrons,make-up]": [[8.1, 71.9, 2, "50% C 2p, 38% O 2p"], [8.8, 40.3, 2, "63% C 2p, 32% O 2p"], [8.9, 161.6, 2, "55% Ni 3d, 28% O 2p"], [9.2, 206.7, 2, "78% Ni 3d"], [9.7, 63.2, 2, "68% O 2p, 27% C 2p"], [9.8, 194.8, 2, "77% Ni 3d"], [10.0, 154.2, 2, "44% Ni 3d, 41% O 2p"], [10.4, 140.6, 2, "43% Ni 3d, 27% O 2p"], [10.8, 61.0, 2, "74% O 2p"], [11.9, 132.3, 2, "46% Ni 3d, 26% O 2p"], [12.1, 50.7, 2, "59% O 2p, 29% C 2p"], [12.6, 75.2, 2, "43% O 2p, 24% C 2p"], [13.0, 55.5, 2, "39% C 2p, 28% O 2p"], [13.1, 38.5, 2, "43% C 2p, 33% O 2p"], [13.4, 51.2, 2, "42% C 2p, 35% O 2p"], [13.5, 35.7, 2, "59% C 2p, 30% H 1s"], [13.6, 41.1, 2, "53% C 2p, 30% H 1s"], [14.2, 49.4, 4, "50% C 2p, 24% O 2p"], [14.3, 30.5, 4, "57% C 2p, 36% H 1s"], [14.6, 42.9, 2, "54% C 2p, 30% O 2p"], [14.9, 30.4, 2, "58% C 2p, 24% H 1s"], [15.0, 34.9, 4, "56% C 2p, 21% O 2p"], [15.2, 31.9, 2, "60% C 2p, 23% O 2p"], [16.0, 36.0, 2, "56% C 2p"], [16.2, 40.7, 2, "51% C 2p, 21% O 2p"], [16.3, 62.5, 2, "38% O 2p, 37% C 2p"], [16.6, 49.6, 2, "47% O 2p, 38% C 2p"], [17.1, 54.1, 2, "35% O 2p, 24% C 2p"], [18.3, 55.1, 2, "49% O 2p"], [19.2, 48.4, 4, "38% C 2p, 26% C 2s"], [22.5, 38.7, 4, "44% C 2s, 30% C 2p"], [23.8, 41.3, 4, "48% C 2s, 22% C 2p"], [24.5, 45.8, 4, "54% C 2s, 22% C 2p"], [31.3, 70.9, 8, "57% O 2s"], [73.8, 125.6, 4, "100% Ni 3p", "DFT's"], [75.2, 126.2, 2, "99% Ni 3p", "DFT's"], [115.2, 66.2, 2, "99% Ni 3s", "DFT's"], [280.4, 435.4, 20, "99% C 1s", "DFT's"], [522.8, 793.8, 8, "100% O 1s", "DFT's"]], "BEB_cross_section_Å²": {"10 eV": 0.539, "12 eV": 1.77, "15 eV": 4.59, "20 eV": 11.7, "30 eV": 22.5, "50 eV": 32.3, "70 eV": 35.1, "100 eV": 35.2, "200 eV": 29.5, "500 eV": 18.2, "1000 eV": 11.3}, "its_peak": {"eV": 84, "Å²": 35.5}, "BEB_rate_coefficient_for_Maxwellian_electrons_m³_per_s": {"kT = 2 eV": 9.7e-16, "kT = 3 eV": 7.1e-15, "kT = 5 eV": 4.4e-14, "kT = 10 eV": 2.3e-13}, "agreement": "Its first level, at 8.13 eV, is 1% above ωB97M-V's vertical ionisation energy. Its peak is 22% above that on Hartree–Fock's levels, and its rate at kT = 3 eV is 41% above theirs."}, "in_ωB97M-V": {"dipole_moment_D": 0.0, "mean_polarisability_Å³": 25.4}, "atoms_in_ωB97X-D3(BJ)_Å": "Ni 0.000 0.000 0.000; C -1.952 -2.487 2.718; C -1.681 -1.765 1.420; O -0.640 -1.035 1.422; C -2.551 -1.928 0.331; C -2.346 -1.284 -0.899; C -3.313 -1.502 -2.038; O -1.381 -0.499 -1.161; H -2.861 -3.100 2.675; H -2.045 -1.746 3.527; H -1.088 -3.125 2.959; H -3.416 -2.581 0.443; H -3.732 -0.532 -2.344; H -4.129 -2.186 -1.769; H -2.763 -1.907 -2.901; C 1.948 2.493 -2.716; C 1.680 1.768 -1.419; O 0.640 1.036 -1.422; C 2.548 1.932 -0.329; C 2.345 1.285 0.900; C 3.313 1.502 2.037; O 1.380 0.499 1.162; H 2.857 3.106 -2.673; H 2.039 1.754 -3.527; H 1.083 3.132 -2.952; H 3.411 2.588 -0.441; H 2.764 1.904 2.903; H 3.732 0.530 2.340; H 4.129 2.186 1.769", "notes_on_the_results": {"doubts": ["ωB97M-V lies 0.31 eV outside the other functionals' range for the vertical ionisation energy, so the main value is unsure. In smaller compounds of transition metals where it did so, CCSD(T) usually lay towards the others.", "The methods disagree on the spin of Ni(acac)2: the triplet is lower in B2GP-PLYP-D3(BJ), by up to 0.16 eV. The relaxed Ni(acac)2 is taken as the singlet in every method.", "In ωB97M-V, Ni(acac)2 is a mixture of spins (⟨S²⟩ is 0.26, against 0.00 for a pure singlet), and no energy is corrected for that.", "In the reference determinant of B2GP-PLYP-D3(BJ), Ni(acac)2⁺ at the neutral's structure is a mixture of spins (⟨S²⟩ is 1.16, against 0.75 for a pure doublet), which makes B2GP-PLYP-D3(BJ) less sure.", "In B2GP-PLYP-D3(BJ), Ni(acac)2⁺ at the neutral's structure slid away from the electronic state that it started in."]}, "run_times": ["ωB97X-D3(BJ) relaxations of a neutral species, with its vibrations, and its single points in four functionals and with spin–orbit coupling, and its ions at that structure, its Hartree–Fock orbitals and its dipole in small fields, in PySCF (29 atoms): 7,453 s on 16 vCPUs (AMD EPYC).", "ωB97X-D3(BJ) single points of a neutral and its cation, with the neutral's Hartree–Fock orbitals and G0W0 levels, in PySCF (29 atoms): 2,248 s on 32 vCPUs (AMD EPYC)."]}